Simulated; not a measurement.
{"formula": "Na4TiO4", "space_group": "P-1", "property": "phonon spectrum", "method": {"name": "harmonic phonons by finite displacements in r²SCAN", "program": "The DFT code for the forces and phonopy 4.13 for the interpolation, with our own scripts for the force constants and sums", "known_error": "In our tests of r²SCAN on insulators without moments, the highest optical frequency at Γ, without any longitudinal shift, was typically 1.3% from the measured one (91 crystals) and the entropy at 298 K 1.2% (62), with nine in ten within about 6 and 4%, but one soft polar mode was 30% too low."}, "notes": ["The force constants are from frozen waves at 8 distinct wavevectors, on a superlattice that is at least 11 Å across.", "The LO–TO splitting is from Born charges and ε∞ found by perturbation theory with r²SCAN.", "The optical frequencies at Γ are without the shift of the longitudinal modes.", "The sums over the modes are given whether or not the crystal survives to each temperature, and leave out anharmonicity and thermal expansion.", "An instability between the calculated wavevectors could be missed, as could a weak one to a uniform strain.", "The Debye temperature is that of a Debye spectrum with the same mean frequency, and can lie far from the usual one, which rests on the sound waves.", "The dispersion's lines are in the reciprocal axes of the conventional cell, and run from Γ up to the wave that doubles the primitive cell. A point with * is interpolated, which is least sure for the lowest branches, and can make a real mode imaginary. At ζ = 0 the longitudinal modes have their shift for that direction.", "Wavevectors q are in the reciprocal axes of the conventional cell.", "The remaining notes are on the crystal's structure and ground state.", "In a wide-gap oxide of Ti, V, Nb, Ta, Mo or W, the gap in r²SCAN is typically 0 to 15% below the measured edge of absorption, by our tests."], "caution": "The crystal's structure or ground state is in some doubt; see the notes after the results.", "values": {"has_imaginary_modes": false, "highest_frequency_cm-1": 810, "optical_frequencies_at_gamma_cm-1": [103, 117, 124, 138, 140, 149, 156, 160, 163, 170, 177, 179, 190, 196, 202, 208, 211, 213, 221, 224, 233, 241, 243, 248, 260, 261, 263, 265, 268, 271, 276, 284, 287, 329, 348, 352, 353, 358, 364, 374, 381, 395, 397, 668, 673, 677, 703, 708, 743, 751, 768], "highest_longitudinal_frequency_at_gamma_cm-1": 810, "frequencies_at_zone_boundary_cm-1": {"q = (0, 0, 1/2)": [49, 63, 74, 76, 114, 114, 115, 140, 151, 151, 154, 157, 174, 174, 185, 190, 194, 204, 210, 212, 217, 224, 230, 236, 237, 240, 250, 261, 265, 267, 267, 276, 277, 283, 288, 298, 333, 347, 353, 358, 366, 366, 376, 383, 393, 402, 671, 673, 689, 705, 743, 746, 772, 793], "q = (0, 1/2, 0)": [74, 94, 101, 115, 120, 125, 137, 148, 149, 162, 164, 173, 176, 183, 186, 190, 193, 198, 202, 208, 216, 224, 230, 232, 240, 244, 247, 252, 255, 259, 264, 266, 275, 279, 281, 283, 335, 342, 345, 352, 358, 375, 378, 384, 387, 402, 679, 693, 703, 717, 742, 751, 754, 765], "q = (1/2, 0, 1/2)": [76, 88, 99, 104, 124, 127, 145, 151, 155, 155, 165, 166, 168, 173, 178, 190, 194, 204, 205, 212, 222, 223, 231, 232, 240, 242, 244, 247, 257, 259, 262, 267, 274, 278, 281, 283, 333, 342, 344, 351, 369, 375, 381, 390, 392, 401, 679, 679, 711, 719, 722, 748, 752, 780], "q = (0, 1/2, 1/2)": [86, 94, 107, 110, 121, 122, 136, 146, 155, 155, 159, 161, 171, 187, 187, 192, 196, 202, 206, 214, 218, 222, 225, 232, 233, 236, 251, 254, 258, 259, 262, 268, 270, 274, 279, 284, 329, 344, 344, 363, 366, 369, 379, 389, 394, 404, 675, 684, 704, 714, 734, 746, 755, 780], "q = (1/2, 1/2, 0)": [87, 93, 98, 103, 106, 127, 140, 143, 144, 156, 157, 165, 168, 176, 181, 186, 188, 197, 198, 203, 209, 213, 221, 228, 231, 239, 248, 249, 257, 261, 264, 271, 275, 280, 285, 299, 324, 337, 342, 343, 362, 386, 392, 396, 398, 415, 672, 679, 705, 728, 729, 751, 752, 770], "q = (1/2, 1/2, 1/2)": [92, 94, 102, 107, 108, 117, 130, 147, 147, 151, 152, 166, 167, 172, 176, 186, 193, 194, 197, 204, 207, 213, 227, 232, 239, 244, 245, 253, 254, 256, 258, 260, 278, 288, 293, 299, 327, 340, 348, 350, 364, 376, 381, 386, 402, 416, 673, 678, 718, 718, 735, 745, 751, 773], "q = (1/2, 0, 0)": [92, 102, 109, 110, 117, 123, 139, 142, 145, 147, 161, 165, 174, 175, 189, 194, 198, 205, 206, 210, 212, 218, 228, 231, 237, 242, 243, 252, 254, 260, 268, 268, 276, 278, 284, 285, 333, 334, 347, 352, 358, 366, 384, 386, 393, 419, 676, 693, 695, 707, 741, 746, 759, 772]}, "dispersion_cm-1": {"(ζ, 0, 0)": {"ζ = 0": [0, 0, 0, 103, 123, 125, 138, 140, 149, 156, 160, 163, 170, 178, 179, 190, 196, 202, 211, 211, 217, 222, 224, 233, 243, 243, 248, 260, 263, 263, 267, 268, 276, 284, 287, 310, 332, 348, 353, 353, 364, 365, 381, 382, 395, 398, 668, 673, 703, 707, 743, 751, 768, 772], "ζ = 1/4*": [52, 57, 90, 115, 121, 132, 135, 136, 142, 156, 163, 167, 170, 172, 182, 187, 194, 201, 208, 211, 212, 222, 225, 238, 240, 245, 248, 254, 258, 260, 269, 274, 277, 280, 285, 292, 334, 344, 348, 354, 357, 370, 376, 388, 393, 409, 673, 678, 704, 709, 741, 749, 761, 773], "ζ = 1/2": [92, 102, 109, 110, 117, 123, 139, 142, 145, 147, 161, 165, 174, 175, 189, 194, 198, 205, 206, 210, 212, 218, 228, 231, 237, 242, 243, 252, 254, 260, 268, 268, 276, 278, 284, 285, 333, 334, 347, 352, 358, 366, 384, 386, 393, 419, 676, 693, 695, 707, 741, 746, 759, 772]}, "(0, ζ, 0)": {"ζ = 0": [0, 0, 0, 103, 124, 125, 138, 140, 149, 156, 160, 163, 170, 177, 179, 190, 198, 202, 209, 211, 219, 224, 224, 233, 241, 243, 255, 260, 261, 263, 268, 270, 275, 284, 287, 304, 333, 348, 353, 355, 359, 364, 381, 383, 395, 399, 673, 676, 697, 703, 743, 749, 768, 780], "ζ = 1/4*": [44, 53, 93, 114, 122, 132, 137, 141, 147, 151, 161, 165, 168, 179, 187, 191, 194, 201, 202, 210, 220, 222, 229, 235, 238, 243, 253, 257, 258, 261, 267, 269, 275, 281, 284, 293, 335, 343, 350, 357, 363, 372, 378, 378, 385, 403, 677, 681, 701, 713, 742, 750, 759, 775], "ζ = 1/2": [74, 94, 101, 115, 120, 125, 137, 148, 149, 162, 164, 173, 176, 183, 186, 190, 193, 198, 202, 208, 216, 224, 230, 232, 240, 244, 247, 252, 255, 259, 264, 266, 275, 279, 281, 283, 335, 342, 345, 352, 358, 375, 378, 384, 387, 402, 679, 693, 703, 717, 742, 751, 754, 765]}, "(0, 0, ζ)": {"ζ = 0": [0, 0, 0, 103, 118, 125, 138, 140, 149, 156, 160, 163, 170, 177, 179, 190, 200, 202, 208, 211, 217, 222, 224, 233, 242, 243, 255, 260, 263, 263, 268, 270, 274, 284, 287, 303, 330, 348, 353, 353, 364, 366, 375, 381, 395, 407, 672, 673, 691, 703, 743, 747, 768, 795], "ζ = 1/4*": [29, 33, 61, 90, 109, 115, 135, 141, 143, 155, 165, 167, 171, 175, 185, 188, 192, 202, 207, 212, 213, 223, 231, 233, 239, 245, 253, 260, 261, 266, 269, 271, 280, 282, 285, 301, 331, 347, 351, 361, 362, 366, 374, 383, 394, 405, 672, 673, 690, 704, 743, 746, 770, 794], "ζ = 1/2": [49, 63, 74, 76, 114, 114, 115, 140, 151, 151, 154, 157, 174, 174, 185, 190, 194, 204, 210, 212, 217, 224, 230, 236, 237, 240, 250, 261, 265, 267, 267, 276, 277, 283, 288, 298, 333, 347, 353, 358, 366, 366, 376, 383, 393, 402, 671, 673, 689, 705, 743, 746, 772, 793]}}, "density_of_states": {"bin_width_cm-1": 50, "percent_of_modes": [0, 4, 11, 17, 17, 16, 6, 11, 2, 0, 0, 0, 0, 4, 7, 4, 0]}, "mean_frequency_cm-1": 307, "mean_frequency_by_element_cm-1": {"Na": 205, "Ti": 383, "O": 389}, "debye_temperature_of_the_mean_frequency_K": 588, "widest_gap_cm-1": 249, "branch_groups": [{"branches": 36, "range_cm-1": [0, 315], "kinetic_energy_percent": {"Na": 65, "O": 27}}, {"branches": 10, "range_cm-1": [324, 419], "kinetic_energy_percent": {"O": 85}}, {"branches": 8, "range_cm-1": [668, 810], "kinetic_energy_percent": {"O": 74, "Ti": 25}}], "zero_point_energy_meV_per_atom": 57.0, "vibrational_free_energy_meV_per_atom": {"50 K": 57, "100 K": 55, "200 K": 45, "298 K": 26, "600 K": -70, "1000 K": -254}, "vibrational_entropy_J_per_K_mol_atoms": {"50 K": 1.1, "100 K": 5.3, "200 K": 14.7, "298 K": 22.2, "600 K": 37.8, "1000 K": 50.0}, "isochoric_heat_capacity_J_per_K_mol_atoms": {"50 K": 3.0, "100 K": 9.7, "200 K": 17.2, "298 K": 20.4, "600 K": 23.5, "1000 K": 24.4}, "isochoric_specific_heat_at_298_K_J_per_g_K": 0.9, "mean_on_site_force_constant_N_per_m": {"Na": 63, "Ti": 594, "O": 185}, "rms_displacement_along_one_axis_at_298_K_Å": {"Na": 0.112, "Ti": 0.079, "O": 0.104}, "rms_displacement_along_one_axis_at_0_K_Å": {"Na": 0.064, "Ti": 0.04, "O": 0.063}, "rms_displacement_by_axis_at_298_K_Å": {"Na": {"a": 0.112, "b": 0.11, "c": 0.114}, "Ti": {"a": 0.077, "b": 0.076, "c": 0.083}, "O": {"a": 0.103, "b": 0.103, "c": 0.104}}}, "structure": {"cell": {"a": 5.728, "b": 5.74, "c": 8.65, "alpha": 81.75, "beta": 71.49, "gamma": 68.33}, "sites": [["Na", "2i", 0.0207, 0.266, 0.4351], ["Na", "2i", 0.1098, 0.7266, 0.1845], ["Na", "2i", 0.2583, 0.2424, 0.0114], ["Na", "2i", 0.4444, 0.2428, 0.6013], ["Ti", "2i", 0.342, 0.72, 0.7579], ["O", "2i", 0.1358, 0.5259, 0.8046], ["O", "2i", 0.2055, 0.9759, 0.6232], ["O", "2i", 0.3336, 0.4719, 0.3643], ["O", "2i", 0.3501, 0.842, 0.9374]], "relaxed_in": "r²SCAN", "starting_structure": "a calculated one from the Materials Project"}, "ground_state": {"method": "r²SCAN", "program": "dft", "energy_above_hull_meV_per_atom": 0, "magnetic_order": "none"}, "notes_on_the_results": {"notes": ["The zone's boundary is listed only where a wave doubles the cell. The softest mode there has 58% of its kinetic energy on Na, 25% on O and 17% on Ti. Na moves furthest.", "The remaining notes are on the crystal's structure and ground state.", "Learned potentials relaxed some other structures of this formula and put them higher, and DFT didn't calculate them, so one may still be lower."]}, "run_times": {"this_property": ["r²SCAN single point, 55 runs (18 atoms, 48 k-points): 13 to 22 s each on 4 vCPUs (AMD EPYC), summing to 16 min.", "r²SCAN single point, 189 runs (36 atoms, 24 k-points): 7 to 41 s each on 16 vCPUs, summing to 40 min.", "r²SCAN DFPT permittivity and Born charges with their ground state (18 atoms, 40 k-points, further k-points of its own for the field's response): 16 s on 16 vCPUs (AMD EPYC).", "phonopy, phonon spectrum and thermal properties from given force constants (18 atoms): 8 s on 4 vCPUs (AMD EPYC).", "phonopy, phonon density of states from given force constants (18 atoms): 4 s on 4 vCPUs (AMD EPYC).", "phonopy, phonon dispersion from given force constants (18 atoms): 1 s on 4 vCPUs (AMD EPYC).", "Together these used 12 vCPU-hours."]}}